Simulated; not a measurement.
{"formula": "ZrCo2SiC", "space_group": "Cmcm", "property": "electric field gradients and quadrupole couplings", "method": {"name": "r²SCAN", "program": "dft", "known_error": "In our tests on 74 crystals, none a known magnet or with a U, 83 quadrupole couplings lay typically 10% from the measured ones, but small ones can be far off, and in four salts with nearly degenerate d orbitals Fe's Mössbauer splittings were mostly 1.6 to 3 times too large."}, "notes": ["The gradients are for atoms at rest. Vzz is the tensor's principal value of largest size. A coupling is the size of eQVzz/h, for the isotope's tabulated quadrupole moment Q (Stone, IAEA, INDC(NDS)-0833, 2021).", "The gradients are those of the magnetic state, whose order, uneven filling of the orbitals or slight distortion can give a site a gradient or an asymmetry that the structure's symmetry forbids. Where it makes a site's atoms differ, the largest is given. An NQR line leaves out the hyperfine field of that order, which would split it.", "The remaining notes are on the crystal's structure and ground state.", "r²SCAN puts the magnetic metals Cr, Fe and Co too low in energy beside many of their compounds, so one that has been made can seem unstable, most of all where that element is among its competing phases.", "r²SCAN can give a metal moments that are too large, or that the real one lacks, and can choose the wrong order."], "caution": "Some of these results are doubtful; see the notes after them.", "structure": {"cell": {"a": 3.506, "b": 10.456, "c": 6.558}, "sites": [["Zr", "4c", 0, 0.4591, 0.25], ["Co", "8f", 0, 0.1656, 0.0583], ["Si", "4c", 0, 0.7343, 0.25], ["C", "4a", 0, 0, 0]], "relaxed_in": "r²SCAN", "starting_structure": "a calculated one, made by putting other elements into a structure from the Materials Project or the Crystallography Open Database and relaxing it with the learned potential PET-OMat"}, "values": {"sites": {"Zr": {"Vzz_1e21_V_per_m2": 4.44, "asymmetry": 0.23, "isotope": "91Zr", "quadrupole_coupling_size_MHz": 18.9, "highest_NQR_line_MHz": 5.61}, "Co": {"Vzz_1e21_V_per_m2": 3.64, "asymmetry": 0.03, "Vzz_axis": "towards a neighbouring C", "isotope": "59Co", "quadrupole_coupling_size_MHz": 37.0, "highest_NQR_line_MHz": 7.93}, "Si": {"Vzz_1e21_V_per_m2": 2.64, "asymmetry": 0.0}, "C": {"Vzz_1e21_V_per_m2": -1.73, "asymmetry": 0.88}}}, "ground_state": {"method": "r²SCAN", "program": "dft", "energy_above_hull_meV_per_atom": 46, "magnetic_order": "antiferromagnetic"}, "notes_on_the_results": {"notes": ["Among the atoms of Co, Vzz lies along 2 different directions.", "By Löwdin's projections, Co's d orbitals hold 7.88 electrons, and dxy + dx²−y² − (dxz + dyz)/2 − dz² is +0.32, with z along the axis of Vzz. These counts move charge from anions to cations, so they compare only between sites with like neighbours, and to about 0.03 electron. A positive imbalance makes Vzz more positive, but uneven p orbitals, which aren't counted, often outweigh it.", "At Zr, Si and C, a coarser mesh of k-points may change the gradient by up to a quarter, or by 0.04 × 10²¹ V/m² where it is small.", "Where the asymmetry is near 1, Vzz's sign and axis say little."]}, "run_times": {"this_property": ["r²SCAN single point with electric field gradients, 2 runs (20 atoms, spin-polarised): 71 s (392 k-points) and 2.3 min (800 k-points) on 16 vCPUs (AMD EPYC).", "r²SCAN single point (20 atoms, 392 k-points, spin-polarised): 85 s on 16 vCPUs (AMD EPYC).", "Together these used 78 vCPU-minutes."]}}